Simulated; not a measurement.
{"formula": "Ta3Ga2C", "space_group": "P4_132", "property": "relaxed structure and formation energy", "method": {"name": "r²SCAN", "program": "dft", "known_error": "On alloys and other crystals with few anions or none in our tests, it missed measured formation enthalpies by 0.05 eV per atom and volumes by 1.5% on average. Its competing phases and elements may have used any of our builds. Put on one zero, their energies agreed within 0.13 meV per atom in nine of ten, but about one magnetic run in fifty ended in another state."}, "notes": ["A learned potential took the relaxation's first steps, and DFT finished it. No distortion of lower symmetry was looked for, except any that an order of spins or orbitals brings, so the crystal may be unstable against one.", "The values with spin–orbit coupling rest on a further run, with no atom moved. All the others leave it out.", "The hull is built from a list of measured and predicted phases of these elements, in the same method. Most of those were relaxed by a learned potential and then loosely by DFT, which in a few left the potential's cell as it was.", "In our tests the cohesive energies of 22 transition metals missed by 0.4 eV per atom on average, and a compound carries its elements' errors in proportion.", "The states at the Fermi level are averaged over about 0.1 eV.", "The formation energy is relative to bcc Ta, α-Ga and graphite.", "Our list of phases has no other structure of this formula, so none was compared."], "structure": {"cell": {"a": 7.029}, "sites": [["Ta", "12d", 0.125, 0.2047, 0.4547], ["Ga", "8c", 0.0691, 0.0691, 0.0691], ["C", "4a", 0.375, 0.375, 0.375]], "relaxed_in": "r²SCAN", "before_relaxation": {"source": "a guess, made by putting other elements into another crystal's structure, and relaxing or resizing it with learned potentials", "space_group": "P4_132", "cell": {"a": 7.038}, "sites": [["Ta", "12d", 0.125, 0.2048, 0.4548], ["Ga", "8c", 0.0694, 0.0694, 0.0694], ["C", "4a", 0.375, 0.375, 0.375]]}}, "values": {"formation_energy_eV_per_atom": -0.448, "energy_above_hull_meV_per_atom": 50, "cohesive_energy_eV_per_atom": 6.64, "band_gap_eV": 0.0, "states_at_fermi_level_per_eV_per_atom": 0.24, "unenhanced_sommerfeld_coefficient_mJ_per_K2_per_mol_of_atoms": 0.56, "density_g_per_cm3": 13.28, "volume_Å3_per_atom": 14.47, "magnetic_order": "none", "formation_energy_with_spin_orbit_eV_per_atom": -0.453, "band_gap_with_spin_orbit_eV": 0.0, "states_at_fermi_level_with_spin_orbit_per_eV_per_atom": 0.24, "dimensions_of_bonding": 3, "is_polar": false, "nearest_neighbours_Å": {"Ta–C": 2.2, "Ga–Ga": 2.61}, "neighbours": {"Ta": "2 C at 2.20 Å (156° apart), 6 Ga (2 at 2.90, 2 at 2.91 and 2 at 3.00 Å) and 6 Ta (2 at 2.93 and 4 at 2.96 Å)", "Ga": "3 Ga at 2.61 Å and 9 Ta (3 at 2.90, 3 at 2.91 and 3 at 3.00 Å)", "C": "6 Ta at 2.20 Å"}, "lowest_mixture_of_other_formulas": [{"formula": "Ta2GaC", "space_group": "P6_3/mmc", "share_of_atoms": 0.483, "formation_energy_eV_per_atom": -0.577, "structure_is_from": "the Materials Project"}, {"formula": "Ta5Ga3C", "space_group": "P6_3/mcm", "share_of_atoms": 0.414, "formation_energy_eV_per_atom": -0.471, "structure_is_from": "our own calculations"}, {"formula": "Ta5Ga13", "space_group": "Cmmm", "share_of_atoms": 0.103, "formation_energy_eV_per_atom": -0.232, "structure_is_by_analogy": true}], "energy_above_that_mixture_meV_per_atom": 50}, "notes_on_the_results": {"notes": ["The relaxed crystal is itself among the listed phases, one built by analogy with a form of Ta₃Al₂C.", "No lower state came from starting with parallel spins."]}, "run_times": {"relaxation_and_ground_state": ["The learned potential PET-MAD, first guess at the structure, which DFT may not use (24 atoms): 8 s on 4 vCPUs (AMD EPYC).", "r²SCAN single point, 5 runs (24 atoms): from 15 s (5×5×5 k-mesh, light settings) to 35 s (256 k-points) on 4 vCPUs (AMD EPYC), summing to 2.2 min.", "r²SCAN relaxation (24 atoms, 108 k-points, 5 steps): 14 s on 16 vCPUs (AMD EPYC).", "r²SCAN single point with band energies (24 atoms, 128 k-points, bands at 48 k-points): 19 s on 16 vCPUs (AMD EPYC).", "r²SCAN single point with density of states (24 atoms, 54 k-points, 432-point k-mesh for the density of states): 13 s on 16 vCPUs (AMD EPYC).", "r²SCAN+SOC single point with density of states (24 atoms, 54 k-points, 432-point k-mesh for the density of states): 47 s on 16 vCPUs (AMD EPYC).", "Together these used 34 vCPU-minutes."]}}